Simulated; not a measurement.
{"formula": "PdInTiTe3", "space_group": "P2_1/m", "property": "band gap", "method": {"name": "HSE06, without phonons or spin–orbit coupling, but for the values that name the coupling", "program": "dft", "known_error": "In our tests HSE06 closed several narrow gaps, of up to 0.3 eV, and an optical one of 0.75 eV. A zero can also be false where the real crystal has a lower symmetry."}, "notes": ["The calculation keeps the crystal's symmetry, so it could miss a gap that needs orbitals or charges to order, or atoms to pair."], "values": {"band_gap_eV": 0.0, "band_gap_with_spin_orbit_eV": 0.0}, "structure": {"cell": {"a": 8.334, "b": 3.861, "c": 10.237, "beta": 110.92}, "sites": [["Pd", "2e", 0.0846, 0.25, 0.1082], ["In", "2e", 0.2791, 0.25, 0.7866], ["Ti", "2e", 0.7169, 0.25, 0.679], ["Te", "2e", 0.0683, 0.25, 0.3606], ["Te", "2e", 0.5533, 0.25, 0.3795], ["Te", "2e", 0.7313, 0.25, 0.9502]], "relaxed_in": "r²SCAN+rVV10", "starting_structure": "a calculated one from the Alexandria database"}, "ground_state": {"method": "r²SCAN+rVV10", "program": "dft", "energy_above_hull_meV_per_atom": 104, "band_gap_eV": 0.0, "band_gap_with_spin_orbit_eV": 0.0, "magnetic_order": "none"}, "notes_on_the_results": {"notes": ["When HSE06 is made self-consistent with spin–orbit coupling, there is still no gap."]}, "run_times": {"this_property": ["HSE06 single point with band energies (12 atoms, 48 k-points, bands at 9 k-points): 53 s on 16 vCPUs (Intel Xeon).", "HSE06 single point (12 atoms, 48 k-points): 29 s on 16 vCPUs (AMD EPYC).", "r²SCAN+SOC single point with band energies (12 atoms, 100 k-points, with a search for the band edges over many further k-points): 58 s on 16 vCPUs (AMD EPYC).", "HSE06+SOC single point with band energies (12 atoms, 48 k-points, bands at 4 k-points): 4.0 min on 32 vCPUs (AMD EPYC).", "r²SCAN single point (12 atoms, 36 k-points): 8 s on 4 vCPUs (Intel Xeon).", "r²SCAN single point (12 atoms, 320 k-points): 18 s on 16 vCPUs (AMD EPYC).", "r²SCAN single point with band energies (12 atoms, 144 k-points, bands at 234 k-points): 20 s on 16 vCPUs (AMD EPYC).", "Together these used 2.9 vCPU-hours."]}}